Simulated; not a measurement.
{"material": "amorphous Zr₅₄La₄₆ oxynitride with 11% N", "nominal_atomic_percent": {"La": 17.18, "N": 6.89, "O": 55.76, "Zr": 20.17}, "how_its_cells_were_made": "The learned potential PET-MAD-S 1.6 cooled 6 melts of about 100 atoms (starting temperature 4100 to 4300 K) at 89 to 95 K/ps, with its pressure corrected to DFT's, to 45% of their starting temperature, and then to 300 K in a few ps. VASP, in r²SCAN+rVV10 without spin, then relaxed each glass's atoms and volume at 0 K. Springs kept the hot anions from pairing. So fast a quench leaves more disorder than a real glass has, and the composition may really crystallise or unmix.", "cell": "Number 1 of 6. One cell's values scatter about the glass's.", "atoms_in_the_cell": {"La": 17, "N": 7, "O": 55, "Zr": 20}, "structure": {"method": "A learned potential's quench, last relaxed in r²SCAN+rVV10 by our DFT code.", "cubic_cell_side_angstrom": 11.32, "positions_angstrom": {"La": [[10.05, 4.23, 1.74], [1.47, 6.31, 3.26], [7.81, 1.5, 4.06], [7.55, 6.66, 10.52], [2.13, 10.36, 10.16], [2.34, 10.91, 2.88], [10.15, 8.53, 1.26], [0.17, 2.99, 4.88], [2.64, 3.31, 7.83], [1.09, 5.75, 10.75], [7.84, 2.49, 10.52], [9.96, 9.73, 4.62], [8.68, 5.97, 4.48], [4.03, 7.78, 8.31], [0.23, 2.25, 10.16], [4.35, 11.27, 6.82], [6.2, 10.27, 10.35]], "N": [[9.37, 0.98, 6.07], [7.74, 4.34, 8.18], [6.17, 9.73, 7.63], [4.58, 3.54, 1.24], [2.4, 2.29, 3.55], [9.65, 0.97, 11.24], [9.56, 9.95, 7.83]], "O": [[7.87, 0.34, 9.2], [11.3, 6.68, 1.31], [3.57, 1.94, 6.23], [10.07, 2.18, 3.06], [7.34, 2.74, 1.84], [5.95, 0.1, 3.09], [3.13, 6.49, 0.14], [0.79, 2.07, 6.95], [0.1, 0.18, 9.15], [2.52, 6.02, 8.54], [7.59, 10.17, 5.26], [3.65, 7.61, 3.05], [0.51, 7.98, 7.32], [2.82, 7.17, 5.95], [0.53, 10.66, 5.73], [4.56, 4.35, 6.44], [6.27, 5.57, 3.97], [11.26, 9.51, 10.79], [2.67, 3.74, 10.7], [5.58, 6.76, 6.65], [2.71, 9.69, 7.76], [3.19, 10.15, 4.96], [5.52, 6.32, 1.05], [4.31, 8.85, 10.37], [8.45, 9.12, 10.83], [4.58, 0.27, 9.26], [5.93, 9.1, 1.41], [8.61, 3.64, 5.22], [6.74, 1.48, 6.69], [3.57, 1.07, 0.97], [1.12, 4.39, 1.55], [6.77, 4.55, 11.17], [8.26, 5.56, 2.08], [10.33, 5.8, 6.97], [1.67, 4.53, 5.85], [9.96, 4.15, 10.7], [8.94, 7.87, 5.9], [0.03, 10.37, 2.54], [3.52, 5.1, 3.83], [2.7, 9.52, 1.11], [5.58, 2.74, 3.76], [2.38, 1.4, 9.54], [6.02, 1.19, 11.29], [5.96, 8.28, 4.5], [5.43, 6.16, 9.44], [0.62, 8.2, 4.4], [9.96, 6.64, 9.58], [8.58, 8.34, 3.11], [0.55, 4.47, 8.64], [0.87, 1.51, 1.1], [9.75, 2.6, 8.43], [10.77, 5.09, 3.86], [7.77, 7.42, 8.22], [8.69, 11.01, 2.76], [4.9, 3.5, 9.26]], "Zr": [[6.93, 8.31, 6.42], [1.14, 6.03, 7.07], [4.61, 6.63, 4.63], [5.82, 4.92, 7.87], [2.42, 2.89, 1.62], [9.83, 4.74, 8.67], [4.15, 1.86, 10.39], [5.45, 1.68, 1.89], [1.81, 9.02, 5.89], [7.82, 11.05, 7.23], [9.76, 7.84, 7.82], [4.16, 8.06, 1.1], [6.39, 4.7, 2.09], [8.32, 2.71, 6.92], [6.9, 9.54, 3.16], [9.69, 10.58, 9.94], [4.51, 4.95, 11.0], [10.35, 0.66, 1.8], [11.02, 0.44, 7.16], [3.9, 3.26, 4.7]]}}, "density": {"method": "The volume that VASP's r²SCAN+rVV10 gave after the learned potential's quench.", "known_error": "It was 4% from the measured density (root mean square) in 45 oxide glasses and dense films.", "g_per_cm3": 5.91}, "thermal_conductivity": {"method": "Calculated by the harmonic theory of Allen and Feldman, in r²SCAN+rVV10 without spin, by our plane-wave PAW DFT code. That relaxed the cell's atoms again at its volume, to 0.003 eV/Å, and found its force constants by perturbation theory, at 500 eV and Γ. They were interpolated to 4×4×4 wavevectors, with the long-ranged forces of the Born charges. A mode's diffusivity sums its couplings to the others by the heat flux, and we gave that sum's delta function a Gaussian's standard deviation of 0.98 meV, which is four spacings of the lower half of the modes. The modes have Bose–Einstein statistics, and the structure is frozen at every temperature. Anharmonicity, the long free paths of sound waves, any electrons' heat and a film's interfaces are left out.", "known_error": "It usually reads low, and it failed its check on films. For about 55 bulk oxide glasses at room temperature, it gave a median 0.8 of the measured value, and 0.65 to 1.1 for eight in ten. About a quarter of those were measured as diffusivities, which we multiplied by our own heat capacities. For 19 oxide and nitride films the median was 0.8 too, but that range was 0.5 to 1.6, and it predicted the changes between one laboratory's films no better than assuming none. In–Zn and In–Ga–Zn oxides read 0.45 to 0.75, and no oxide of Hf or Zr could be checked. Other temperatures are nearly unchecked, and the cold values can be much lower still, as Si₃N₄'s was at 100 K.", "at_300_k_w_per_m_k": 0.839, "along_x_y_and_z_at_300_k_w_per_m_k": [0.823, 0.877, 0.818], "by_temperature_w_per_m_k": {"100 K": 0.434, "150 K": 0.596, "200 K": 0.71, "250 K": 0.787, "300 K": 0.839, "400 K": 0.902, "500 K": 0.936, "600 K": 0.956}}, "dielectric_response": {"method": "Perturbation theory in r²SCAN+rVV10 by our DFT code, on a shifted 2×2×2 mesh, with the ions' part from the harmonic modes at Γ. One soft mode can dominate that part in a cell.", "known_error": "These weren't themselves checked against measurements. In 356 oxide cells both constants were a median 2% above those of a method in VASP, whose static constant erred by about 25% against measured oxides. That one was 1.6 to 1.8 times too high for five of nine films with much La or Zr, and only 0.4 to 0.6 of the four highest measured constants, those of Nb₂O₅, SrTa₂O₆, LaLuO₃ and a bismuth borate.", "electronic_dielectric_constant": 4.83, "static_dielectric_constant": 28.2, "mean_born_charges_e": {"La": 4.27, "N": -3.26, "O": -2.67, "Zr": 4.87}}, "run_times": ["r²SCAN+rVV10 relaxation, perturbation theory with a field and Allen–Feldman sums in our DFT code (99 atoms): 663 s on 16 vCPUs (AMD EPYC)."]}